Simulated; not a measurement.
{"material": "amorphous Fe₄₉Co₂₇B₂₄", "nominal_atomic_percent": {"B": 24.0, "Co": 27.0, "Fe": 49.0}, "how_its_cells_were_made": "The learned potential PET-OMat-S 1.0 cooled 4 melts of about 100 atoms (starting temperature 2500 to 2700 K) at 69 to 76 K/ps, with its pressure corrected to DFT's, to 45% of their starting temperature, and then to 300 K in a few ps. VASP, in r²SCAN at one k-point, with collinear spin from a ferromagnetic start, then relaxed each glass's atoms and volume at 0 K. So fast a quench leaves more disorder than a real glass has, and the composition may really crystallise or unmix.", "cell": "Number 1 of 4. One cell's values scatter about the glass's.", "atoms_in_the_cell": {"B": 24, "Co": 26, "Fe": 48}, "structure": {"method": "A learned potential's quench, relaxed in r²SCAN by VASP.", "cubic_cell_side_angstrom": 9.935, "positions_angstrom": {"B": [[6.78, 9.69, 0.12], [9.06, 5.52, 6.84], [3.26, 9.48, 2.6], [8.52, 7.59, 1.84], [3.34, 0.72, 9.26], [8.63, 0.72, 4.33], [3.3, 1.8, 7.84], [3.43, 2.93, 3.18], [5.45, 3.68, 0.73], [0.06, 1.24, 0.46], [2.43, 9.6, 5.55], [6.6, 5.02, 0.16], [3.85, 6.15, 1.45], [9.51, 8.3, 8.87], [1.18, 4.38, 9.03], [3.52, 6.66, 8.13], [6.0, 8.64, 8.77], [7.4, 7.89, 5.26], [3.4, 7.03, 4.4], [1.75, 4.24, 5.92], [5.93, 4.77, 7.18], [4.99, 9.87, 2.77], [2.49, 3.74, 0.02], [8.35, 2.33, 7.98]], "Co": [[1.62, 5.86, 7.28], [4.14, 2.58, 9.56], [4.2, 9.14, 4.51], [7.5, 4.75, 3.63], [2.57, 5.82, 9.75], [6.2, 1.27, 1.67], [8.98, 9.34, 0.66], [1.64, 2.14, 9.08], [2.14, 0.09, 7.52], [5.05, 1.6, 4.2], [1.7, 6.08, 4.96], [3.98, 8.75, 8.44], [5.55, 6.84, 7.63], [3.55, 4.17, 1.55], [9.33, 3.72, 2.57], [5.77, 4.01, 5.15], [7.8, 9.51, 8.29], [2.25, 6.23, 2.6], [0.26, 2.08, 3.9], [9.28, 6.93, 5.23], [2.56, 1.15, 3.97], [1.96, 8.37, 3.86], [3.43, 3.25, 5.18], [0.55, 0.08, 5.06], [4.55, 7.65, 2.68], [3.24, 7.84, 6.36]], "Fe": [[9.41, 3.27, 9.83], [7.53, 7.43, 9.81], [1.67, 4.02, 3.65], [6.57, 3.18, 8.85], [4.62, 9.54, 0.67], [4.15, 0.7, 6.24], [0.91, 4.86, 1.21], [0.08, 3.75, 7.45], [7.39, 3.38, 1.39], [9.83, 0.76, 8.16], [1.58, 9.77, 0.0], [2.78, 3.86, 7.76], [9.15, 1.88, 6.04], [5.41, 7.1, 4.97], [8.4, 5.56, 1.16], [3.65, 1.5, 1.7], [4.0, 5.41, 6.31], [7.47, 2.45, 4.1], [7.68, 3.68, 6.56], [7.59, 5.31, 8.38], [5.0, 7.15, 0.06], [6.71, 1.38, 6.41], [1.68, 2.07, 6.25], [1.74, 7.8, 8.67], [5.47, 3.38, 2.82], [2.74, 8.05, 1.09], [9.81, 6.06, 8.92], [8.59, 1.18, 2.27], [4.74, 4.92, 9.01], [7.92, 1.45, 9.8], [9.83, 6.19, 3.12], [5.94, 8.92, 6.58], [6.72, 8.72, 1.92], [1.38, 2.43, 1.66], [1.05, 0.07, 2.32], [0.78, 8.2, 6.54], [9.57, 4.36, 5.06], [7.18, 5.87, 5.84], [6.66, 9.69, 4.15], [9.09, 8.76, 3.44], [8.42, 9.45, 6.0], [0.43, 7.43, 0.97], [4.14, 5.21, 3.72], [8.19, 7.43, 7.37], [5.82, 5.63, 1.87], [7.26, 7.0, 3.38], [4.92, 2.93, 7.07], [5.55, 0.84, 8.58]]}}, "density": {"method": "The volume that VASP's r²SCAN gave after the learned potential's quench.", "known_error": "Against 31 measured amorphous metals it was 3% high on average, and its root-mean-square error in a change was 9%.", "g_per_cm3": 7.57}}